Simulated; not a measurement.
{"formula": "C6H7IO3", "space_group": "P2_1", "property": "refractive index and optical absorption", "method": {"name": "r²SCAN+rVV10 by independent particles, moved to HSE06's gap, without excitons, local fields, phonons or spin–orbit coupling", "program": "dft", "known_error": "In our tests on three crystals of molecules or rare-gas atoms the refractive index was 6 to 9% too high, partly because their relaxed cells are denser than the measured ones."}, "notes": ["Local fields, which are strong in a molecule or a molecular ion, would lower the index most along its bonds, and can halve the birefringence, though they hardly changed a carbonate's. If p, d or f levels of I form a band edge, spin–orbit coupling mixes them, which can brighten a weak or forbidden transition, though not one that parity forbids, and can shrink the spread between polarisations.", "The onsets rest on HSE06's gap, which is too narrow in such crystals, and leave out excitons, which lower a real edge and so take back much of that error, or reverse it. In our two tests, that gap lay 0.3 and 0.4 eV above the measured edge of absorption.", "Coordinates of k are in the reciprocal axes of the conventional cell.", "The remaining notes are on the crystal's structure and ground state.", "In a crystal of molecules, the gap in r²SCAN+rVV10 was typically 35 to 45% narrower than by G₀W₀ in our tests."], "caution": "Some of these results are doubtful; see the notes after them.", "structure": {"cell": {"a": 6.2, "b": 7.218, "c": 8.13, "beta": 100.29}, "sites": [["C", "2a", 0.0046, 0, 0.2349], ["C", "2a", 0.1018, 0.9335, 0.4116], ["C", "2a", 0.1705, 0.9791, 0.1189], ["C", "2a", 0.3184, 0.0297, 0.4706], ["C", "2a", 0.3894, 0.0641, 0.1869], ["C", "2a", 0.4529, 0.0824, 0.3665], ["H", "2a", 0.0266, 0.3654, 0.3957], ["H", "2a", 0.1066, 0.0366, -0.0044], ["H", "2a", 0.1375, 0.7845, 0.4019], ["H", "2a", 0.1392, 0.4142, 0.8102], ["H", "2a", 0.2194, 0.6904, 0.8109], ["H", "2a", 0.2004, 0.8312, 0.1003], ["H", "2a", 0.3858, 0.6381, 0.5874], ["O", "2a", 0.0528, 0.4596, 0.4836], ["O", "2a", 0.0629, 0.6883, 0.7611], ["O", "2a", 0.4853, 0.6153, 0.907], ["I", "2a", 0.4129, 0.0702, 0.7276]], "relaxed_in": "r²SCAN+rVV10", "starting_structure": "a measured one from the Crystallography Open Database"}, "values": {"refractive_index_at_long_wavelengths": 1.82, "electronic_permittivity": 3.32, "refractive_index_at_589_nm": 1.89, "refractive_index_at_589_nm_by_polarisation": {"along b": 1.67, "nearly perpendicular to the bc plane": 1.75, "at 7° from c": 2.19}, "birefringence_at_long_wavelengths": 0.416, "birefringence_at_589_nm": 0.519, "abbe_number": 15, "onset_of_direct_absorption_at_1_per_μm_eV": 3.66, "onset_above_band_gap_eV": 0.08, "onset_of_direct_absorption_at_10_per_μm_eV": 3.77, "direct_absorption_at_589_nm_per_μm": 0, "efficiency_of_an_ideal_solar_cell_0.5_μm_thick_by_direct_absorption_percent": 0.7}, "ground_state": {"method": "r²SCAN+rVV10", "program": "dft", "energy_above_hull_meV_per_atom": 261, "magnetic_order": "none"}, "notes_on_the_results": {"notes": ["Every transition is moved up by 0.80 eV, which makes the least direct gap 3.58 eV, as in HSE06. That is also its band gap.", "The transition across r²SCAN+rVV10's least direct gap, at the zone-boundary point k = (0.5, 0, −0.5), is forbidden or nearly so: its Kane energy 2|p|²/m is under 0.01 eV. The first transition at that point whose mean Kane energy is 1 eV or more lies 0.17 eV higher.", "Some polarisation reaches 1 per μm at 3.63 eV, and at 4.03 eV all of them do, a spread of 0.40 eV. The first polarisation lies at 11° from c and the last nearly perpendicular to the bc plane, 88° apart.", "Up to 11 eV, the mean ε₂, smoothed by 0.1 eV, has 5 peaks, of which the lowest in energy and the most prominent are 3.9 at 4.1 eV, 1.6 at 5.8 eV, 1.8 at 6.5 eV and 3.4 at 9.5 eV.", "Spin–orbit coupling, which is left out, narrows the least direct gap by 0.07 eV, and may move the onsets by as much.", "The remaining notes are on the crystal's structure and ground state.", "Its volume ends 8% smaller than in the measured structure from which it began. The calculation leaves out thermal and zero-point expansion."]}, "run_times": {"this_property": ["HSE06 single point with band energies (34 atoms, 30 k-points, bands at 8 k-points): 55 s on 16 vCPUs (Intel Xeon).", "r²SCAN+rVV10 single point with independent-particle optics (34 atoms, 48 k-points, 24-point k-mesh for the optics, 151 bands, k·p interpolation between the k-points): 22 s on 16 vCPUs (AMD EPYC).", "r²SCAN+rVV10 single point with independent-particle optics (34 atoms, 48 k-points, 1 k-point for the optics, 49 empty bands): 18 s on 16 vCPUs (AMD EPYC).", "Together these used 25 vCPU-minutes."]}}